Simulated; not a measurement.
{"formula": "Pb3Se2Cl2", "space_group": "C2/m", "property": "refractive index and optical absorption", "method": {"name": "r²SCAN+rVV10 by independent particles, moved to HSE06's gap, without excitons, local fields, phonons or spin–orbit coupling", "program": "dft", "known_error": "In our tests on 54 crystals with direct gaps over 1.2 eV, it missed the refractive index measured below the gap by 3% on average, while Abbe numbers were about a quarter too high, and absorption near the edge was often only half the measured."}, "notes": ["If p, d or f levels of Pb form a band edge, spin–orbit coupling mixes them, which can shrink the spread between polarisations.", "The onsets share the error of HSE06's gap. In our tests on ten halides of Tl or Pb, HSE06 without spin–orbit coupling missed the measured gap by 0.3 eV on average, either way.", "In our tests on five halides of Tl or Pb, HSE06's gap with the coupling was 0.4 to 1.0 eV narrower than the measured one.", "Coordinates of k are in the reciprocal axes of the conventional cell.", "The remaining notes are on the crystal's structure and ground state.", "Without spin–orbit coupling, the gap in r²SCAN+rVV10 of a compound of Pb, Bi or Po can be far wider than the real one, as it is in PbTe and Bi₂Te₃.", "With spin–orbit coupling a gap in r²SCAN+rVV10 is usually too narrow, so it needn't be nearer the real one than the gap without."], "caution": "Some of these results are doubtful; see the notes after them.", "structure": {"cell": {"a": 14.287, "b": 4.344, "c": 6.885, "beta": 93.61}, "sites": [["Pb", "2a", 0, 0, 0], ["Pb", "4i", 0.2624, 0, 0.7446], ["Se", "4i", 0.3627, 0, 0.1171], ["Cl", "4i", 0.1064, 0, 0.3697]], "relaxed_in": "r²SCAN+rVV10", "starting_structure": "a calculated one from the Alexandria database"}, "values": {"refractive_index_at_long_wavelengths": 2.87, "electronic_permittivity": 8.22, "refractive_index_at_589_nm": 3.37, "refractive_index_at_589_nm_by_polarisation": {"at 22° from c": 2.84, "at 18° from a": 3.48, "along b": 3.72}, "birefringence_at_long_wavelengths": 0.452, "birefringence_at_589_nm": 0.872, "abbe_number": null, "onset_of_direct_absorption_at_1_per_μm_eV": 1.86, "onset_above_band_gap_eV": 0.06, "onset_of_direct_absorption_at_10_per_μm_eV": 2.53, "direct_absorption_at_589_nm_per_μm": 1.8, "efficiency_of_an_ideal_solar_cell_0.5_μm_thick_by_direct_absorption_percent": 23.2}, "ground_state": {"method": "r²SCAN+rVV10", "program": "dft", "energy_above_hull_meV_per_atom": 71, "magnetic_order": "none"}, "notes_on_the_results": {"notes": ["Every transition is moved up by 0.28 eV, which makes the least direct gap 1.81 eV, as in HSE06. That is also its band gap, to within 0.02 eV.", "The transition across r²SCAN+rVV10's least direct gap, at a point near k = (0.97, 0, 0.18), is allowed: its Kane energy 2|p|²/m is 1.29 eV, as a mean over polarisations.", "Some polarisation reaches 1 per μm at 1.82 eV, and at 2.54 eV all of them do, a spread of 0.72 eV. The first polarisation lies at 20° from a and the last at 33° from c, 81° apart.", "Up to 9 eV, the mean ε₂, smoothed by 0.1 eV, has a peak of 17 at 4.1 eV.", "Light of 589 nm lies above the direct gap, so the index there is the real part of a complex one, which we haven't tested and which can change fast with the wavelength. The mean index rises by 0.5057 from 656 to 486 nm, for an Abbe number of 4.7, which doesn't count, since the crystal absorbs at or near those wavelengths.", "Sunlight (AM1.5G) offers 19.6 mA/cm² above the band gap of 1.80 eV, of which a film 500 nm thick on a mirror, with no reflection at its front, absorbs 16.8. With only the radiative loss of a perfect absorber with that gap, a film's efficiency would be 23.2%.", "Spin–orbit coupling, which is left out, narrows the least direct gap by 0.50 eV, and may move the onsets by as much. The absorption at 589 nm could then be much stronger. A solar cell's efficiency could be far from this one.", "The remaining notes are on the crystal's structure and ground state.", "The crystal's relaxation moved far from the starting structure."]}, "run_times": {"this_property": ["HSE06 single point with band energies (7 atoms, 48 k-points, bands at 5 k-points): 31 s on 16 vCPUs (Intel Xeon Platinum 8375C).", "r²SCAN+rVV10 single point with independent-particle optics (7 atoms, 80 k-points, 82 bands, k·p interpolation between the k-points): 23 s on 4 vCPUs (AMD EPYC).", "r²SCAN+rVV10 single point with independent-particle optics (7 atoms, 80 k-points, 1 k-point for the optics, 14 empty bands): 13 s on 4 vCPUs (AMD EPYC).", "Together these used 11 vCPU-minutes."]}}